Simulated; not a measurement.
{"formula": "Np(PO4)F2", "space_group": "Pmmn", "property": "Mössbauer parameters", "of": {"nucleus": "237Np"}, "method": {"name": "r²SCAN+rVV10", "program": "dft", "known_error": "In our tests its isomer shifts missed 6 measured ones by 6 mm/s on average, of a range of 92."}, "notes": ["The parameters are for atoms at rest. They are calculated with harder PAW data than usual. Velocities are for the γ ray of 59.54 keV. The coupling is eQVzz, for the ground level's tabulated quadrupole moment Q of +3886 mb (Stone, IAEA, INDC(NDS)-0833, 2021).", "The isomer shift is against NpAl₂, from the density at the nucleus by a straight line that is fitted to the measured shifts of 6 sites. So few sites, of which only one is in a metal, make the known error itself unsure. The one of Np(VI) was missed by 16 mm/s when it was left out of the fit. We haven't compared this nucleus's calculated couplings with measured ones.", "Spin–orbit coupling is left out, which can move the gradients at and beside Np. In our tests it moved some heavy elements' by next to nothing, and Bi's in Bi₂Se₃ by over half.", "The gradients are those of the magnetic state, whose order, uneven filling of the orbitals or slight distortion can give a site a gradient or an asymmetry that the structure's symmetry forbids.", "The remaining notes are on the crystal's structure and ground state.", "A partly filled 5f shell has several states in r²SCAN, and a calculation can end in one that is up to 0.1 eV per atom above the lowest, with another gap and another ranking of the magnetic orders.", "The ground state's moments on neptunium are the spins alone, without the orbital moments that spin–orbit coupling brings. The real moments on neptunium, and their order, may be quite different, or they may vanish.", "r²SCAN puts the filled 5f levels of neptunium too high and the empty ones too low, so the real gap may be much wider than r²SCAN's, as it was by 1.5 to 2 eV in our tests of three dioxides.", "r²SCAN+rVV10 can choose the wrong magnetic order, or give one to a crystal that really has none."], "caution": "The crystal's structure or ground state is in some doubt; see the notes after the results.", "structure": {"origin_choice": 2, "cell": {"a": 5.522, "b": 6.891, "c": 7.066}, "sites": [["Np", "2a", 0.25, 0.25, 0.2455], ["P", "2b", 0.25, 0.75, 0.0955], ["O", "4e", 0.25, 0.5679, 0.2163], ["O", "4f", 0.5232, 0.25, 0.0336], ["F", "4f", -0.0007, 0.25, 0.4508]], "relaxed_in": "r²SCAN+rVV10", "starting_structure": "a calculated one from the Alexandria database"}, "values": {"sites": {"Np": {"isomer_shift_mm_per_s": -37, "quadrupole_coupling_mm_per_s": null}}}, "ground_state": {"method": "r²SCAN+rVV10", "program": "dft", "energy_above_hull_meV_per_atom": 78, "magnetic_order": "ferromagnetic", "kind_of_order_is_decided_in_this_method": false}, "notes_on_the_results": {"notes": ["At Np the calculation gives a quadrupole coupling eQVzz of +11.84 mm/s, from Vzz = +6.05 along c and η = 0.21, with Vzz in 10²¹ V/m².", "No quadrupole coupling is given as a value, since the f shell may be partly filled, and this calculation can't be relied on for which of its orbitals are filled.", "No hyperfine field is given, since at Np it usually comes mostly from the 5f electrons' orbital moment, which needs spin–orbit coupling.", "The remaining notes are on the crystal's structure and ground state.", "The magnetic order is undecided, since the lowest states are too close to rank with confidence."]}, "run_times": {"this_property": ["r²SCAN+rVV10 single point with electric field gradients (16 atoms, 192 k-points, spin-polarised, 800 eV cutoff): 1.8 min on 16 vCPUs (Intel Xeon)."]}}